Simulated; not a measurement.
{"material": "amorphous Sb₁₈Si₇Te₇₀Se₅", "family": "selector and phase-change alloys", "design": {"base": "Te", "second": "Se", "second_percent": 5, "third": "Si", "third_percent": 7, "fourth": "Sb", "fourth_percent": 18}, "nominal_atomic_percent": {"Sb": 18.0, "Se": 5.0, "Si": 7.0, "Te": 70.0}, "method": "One cell of this glass, which learned potentials quenched from the melt and DFT then relaxed. One cell's values scatter about the glass's. The melts were cooled under a load, which was chosen to bring six trial glasses near their measured densities. So fast a quench leaves more disorder than a real glass has, and the composition may really crystallise or unmix. VASP then calculated the cells in r²SCAN+rVV10 at one k-point, without spin. A learned potential proposes how the ions follow a strain or a field, and directions in which it slides are pinned. That can leave one cell's modulus a fifth too high. The moduli are Voigt's averages, an upper bound. Neighbours are counted within 0.4 Å of the sum of their covalent radii but not across four-membered rings, and their means are over the atoms. The mean bond length averages each kind of bond's median. The formation energy is from the elements' crystals and molecules, with no correction. The electrons' responses are plain r²SCAN's. The spectrum is of independent electrons on a finer mesh, with the empty bands raised by HSE06's shift. Tauc's line is fitted where α is 100,000 to 400,000 per cm. The index is at 1550 nm, from that spectrum alone. The index leaves out the defects' absorption, below the Tauc gap or under 0.25 eV in r²SCAN. A nearly gapless cell's index can be a fifth from the others'.", "check_against_measurements": {"summary": "Against measurements on chalcogenide films and glasses, this method's mean error, and its root-mean-square error in a change, were: density 3% low and 4% (32 cases, and 1 with no value); Young's modulus 14% low and 20% (32 cases); index 7% high and 11% (18 cases); dielectric constant κ 4% high and 24% (8 cases, and 2 with no value); Tauc gap 22% low and 29% (27 cases). Over amorphous materials of all sorts, they were 1% high and 2% for 50 bond lengths, and 1% high and 13% for 53 coordination numbers. Between like materials the Tauc gap did no better than predicting no change. There were too few cases to judge dielectric constant κ. No formation energy or thermal conductivity was compared.", "properties": {"density": {"bar": "met", "least_change_taken_as_resolved": "10%"}, "Young's modulus": {"bar": "missed, with an error in a change of 20%, against a bar of 13% and 44% for predicting no change", "least_change_taken_as_resolved": "22%"}, "refractive index": {"bar": "missed, with an error in a change of 11%, against a bar of 3.5% and 22% for predicting no change", "least_change_taken_as_resolved": "13%"}, "mean bond length": {"bar": "missed, with an error in a change of 2.7% among films, against a bar of 2% and 22% for predicting no change", "least_change_taken_as_resolved": "4%"}, "mean coordination number": {"bar": "missed, with an error in a change of 13% (15% among films), against a bar of 10% and 69% for predicting no change", "least_change_taken_as_resolved": "17%"}}, "failed": {"Tauc gap, between like materials": "an error in a change of 29%, against a bar of 9% and 24% for predicting no change"}}, "atoms_in_the_cell": {"Sb": 18, "Se": 5, "Si": 7, "Te": 70}, "density_g_per_cm3": 5.48, "youngs_modulus_gpa": 18.886, "mean_coordination": 2.48, "mean_bond_length_angstrom": 2.78, "formation_energy_ev_per_atom": 0.028, "bulk_modulus_gpa": 15.565, "shear_modulus_gpa": 7.276, "failures": [], "structure_from_the_learned_potential": {"cubic_cell_side_angstrom": 15.068, "positions_angstrom": {"Sb": [[5.643, 13.155, 9.469], [7.402, 10.593, 12.182], [0.244, 2.976, 12.337], [12.295, 14.227, 3.219], [2.236, 11.92, 13.929], [4.907, 11.483, 3.227], [9.027, 10.064, 3.503], [3.53, 9.582, 10.786], [13.288, 14.118, 12.962], [11.492, 4.164, 10.243], [6.576, 8.149, 4.819], [2.69, 7.266, 4.558], [11.742, 13.444, 7.291], [0.544, 6.292, 10.26], [13.648, 2.093, 0.78], [9.481, 14.13, 11.232], [5.531, 5.459, 7.652], [4.193, 5.495, 13.73]], "Se": [[10.745, 13.739, 13.637], [8.287, 2.809, 2.855], [11.954, 5.784, 8.242], [9.81, 6.173, 3.557], [0.982, 7.225, 2.373]], "Si": [[4.091, 0.238, 6.657], [11.454, 4.714, 2.802], [13.183, 7.039, 9.685], [10.747, 1.905, 5.363], [14.89, 8.737, 3.562], [10.57, 2.573, 3.128], [8.389, 4.539, 4.33]], "Te": [[1.038, 9.463, 8.026], [4.262, 1.17, 9.014], [8.659, 5.108, 10.454], [6.556, 10.374, 9.5], [12.152, 7.063, 11.996], [2.663, 3.397, 4.625], [4.881, 8.594, 2.616], [8.399, 5.44, 14.598], [6.051, 1.184, 5.388], [12.522, 7.767, 1.181], [11.072, 1.623, 8.965], [5.862, 1.481, 14.323], [14.006, 1.559, 3.676], [1.671, 9.895, 4.868], [10.395, 12.063, 1.92], [2.577, 14.614, 1.894], [13.532, 4.856, 4.244], [1.241, 0.163, 11.74], [10.005, 14.584, 5.062], [6.407, 11.677, 0.833], [14.649, 3.537, 9.649], [14.847, 0.205, 9.36], [13.327, 7.513, 5.196], [8.107, 13.702, 1.635], [5.935, 6.963, 12.094], [3.237, 15.022, 14.248], [4.783, 3.073, 12.329], [0.428, 9.667, 14.063], [10.863, 0.81, 1.349], [0.658, 9.327, 11.004], [10.268, 8.805, 10.095], [9.537, 11.758, 7.801], [10.279, 11.012, 11.809], [11.937, 4.886, 0.354], [12.717, 2.021, 12.889], [2.68, 4.292, 7.704], [4.213, 12.769, 6.813], [3.159, 2.79, 1.89], [13.78, 12.647, 9.594], [12.747, 9.377, 8.783], [1.217, 12.413, 8.104], [8.074, 6.756, 8.358], [0.875, 6.271, 6.816], [12.823, 1.971, 6.772], [8.527, 1.783, 11.235], [5.246, 14.69, 2.929], [10.577, 8.994, 14.649], [0.244, 13.052, 5.455], [8.139, 14.24, 8.326], [13.557, 10.371, 2.231], [4.148, 9.802, 13.554], [6.003, 5.047, 0.768], [13.18, 11.054, 13.566], [4.664, 8.239, 6.893], [2.131, 11.76, 1.737], [6.67, 2.466, 8.032], [2.884, 12.34, 10.811], [9.263, 3.612, 6.558], [1.894, 0.851, 5.502], [10.542, 9.516, 5.806], [14.665, 5.951, 12.969], [6.014, 5.267, 4.534], [8.105, 8.159, 0.387], [4.15, 5.813, 10.187], [8.669, 2.311, 13.932], [14.376, 14.336, 0.509], [7.174, 11.453, 5.068], [12.81, 11.531, 5.484], [0.991, 3.835, 0.58], [6.992, 13.395, 12.421]]}}, "structure_relaxed_by_dft": {"cubic_cell_side_angstrom": 15.254, "positions_angstrom": {"Sb": [[5.669, 13.303, 9.707], [7.874, 11.008, 12.46], [0.337, 2.898, 12.409], [12.442, 14.434, 3.074], [2.279, 11.91, 14.097], [4.951, 11.754, 3.385], [8.974, 10.306, 3.565], [3.718, 9.738, 10.941], [13.5, 14.369, 13.234], [11.843, 4.156, 10.368], [6.736, 8.219, 4.848], [2.786, 7.502, 4.478], [11.652, 13.546, 7.221], [0.553, 6.278, 10.351], [13.904, 2.168, 0.866], [9.34, 14.62, 11.134], [5.659, 5.699, 7.954], [4.112, 5.585, 13.964]], "Se": [[11.071, 13.776, 13.912], [8.353, 2.805, 2.869], [12.222, 5.72, 8.312], [9.885, 6.18, 3.544], [1.114, 7.353, 2.266]], "Si": [[4.13, 0.2, 6.837], [11.516, 4.716, 2.79], [13.364, 7.094, 9.729], [10.836, 1.865, 5.379], [15.131, 8.812, 3.419], [10.643, 2.567, 3.145], [8.487, 4.537, 4.348]], "Te": [[1.171, 9.478, 8.013], [4.373, 1.146, 9.212], [9.021, 5.346, 10.747], [6.792, 10.581, 9.892], [12.265, 7.233, 12.041], [2.773, 3.355, 4.692], [4.937, 8.73, 2.724], [8.268, 5.58, 14.915], [6.133, 1.127, 5.596], [12.406, 7.604, 1.111], [11.057, 1.776, 9.041], [5.832, 1.528, 14.268], [14.099, 1.555, 3.754], [1.61, 10.071, 4.83], [10.397, 12.189, 1.854], [2.605, 14.711, 1.882], [13.67, 4.98, 4.134], [1.326, 0.183, 11.78], [10.079, 14.712, 5.006], [6.462, 11.729, 0.969], [14.915, 3.462, 9.715], [14.898, 0.154, 9.536], [13.492, 7.642, 5.0], [8.164, 13.835, 1.487], [5.987, 7.019, 12.421], [3.332, 14.998, 14.457], [4.556, 3.169, 12.466], [0.7, 9.506, 14.217], [10.929, 0.843, 1.301], [0.851, 9.308, 10.878], [10.595, 9.14, 10.225], [9.612, 11.658, 7.667], [10.711, 11.579, 11.954], [11.924, 4.893, 0.301], [12.955, 1.954, 13.087], [2.869, 4.556, 7.78], [4.219, 12.921, 6.98], [3.165, 2.728, 1.948], [13.946, 12.763, 9.664], [12.973, 9.416, 8.758], [1.144, 12.533, 8.212], [8.388, 6.937, 8.676], [0.989, 6.419, 6.915], [12.872, 1.864, 6.853], [8.413, 2.153, 11.157], [5.221, 14.813, 3.075], [10.532, 8.879, 14.77], [0.057, 13.325, 5.649], [8.316, 14.394, 8.519], [13.473, 10.448, 2.231], [4.303, 9.904, 13.723], [5.867, 4.955, 0.795], [13.666, 10.927, 14.645], [4.829, 8.367, 6.949], [2.192, 11.834, 1.696], [6.712, 2.467, 8.171], [2.996, 12.502, 10.933], [9.34, 3.592, 6.568], [1.945, 0.922, 5.717], [10.56, 9.638, 5.839], [14.768, 5.974, 13.007], [6.155, 5.372, 4.724], [8.088, 8.283, 0.578], [4.206, 6.135, 10.4], [8.631, 2.497, 13.894], [14.592, 14.594, 0.623], [7.196, 11.744, 5.199], [13.028, 11.658, 5.59], [1.048, 3.803, 0.574], [7.02, 13.731, 12.583]]}}, "run_times": ["melt and quench on a learned NEP in LAMMPS, and an anneal on PET-MAD-S 1.6, 6 runs (100 atoms): 1,003 to 1,088 s each on 4 vCPUs (AMD EPYC).", "r²SCAN+rVV10 relaxation in VASP, 6 runs (100 atoms): 894 to 3,048 s each on 16 vCPUs (AMD EPYC, Intel Xeon).", "r²SCAN response to a field in VASP, with no result, 3 runs: 85 to 10,425 s each on 16 vCPUs (AMD EPYC).", "r²SCAN+rVV10 elastic constants in VASP, 6 runs (100 atoms): 939 to 1,792 s each on 16 vCPUs (AMD EPYC, Intel Xeon).", "HSE06 levels in VASP, 4 runs (100 atoms): 157 to 210 s each on 16 vCPUs (AMD EPYC, Intel Xeon).", "r²SCAN optical spectrum in VASP, 4 runs (100 atoms): 483 to 877 s each on 16 vCPUs (AMD EPYC, Intel Xeon).", "r²SCAN response to a field in VASP (100 atoms): 2,396 s on 16 vCPUs (Intel Xeon).", "r²SCAN+rVV10 force constants in VASP (100 atoms): 1,109 s on 16 vCPUs (AMD EPYC)."]}